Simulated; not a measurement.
{"material": "Fm-3m ScSe(100) on Pm-3m HfRu(111)", "family": "joints between two conductors", "design": {"substrate": "HfRu", "film": "ScSe", "fit": 1}, "method": "One abrupt interface between two stoichiometric slabs in vacuum, at 0 K, with the film strained to the substrate. Indices are on the axes of each space group's standard setting. Each crystal was relaxed beforehand in r²SCAN+rVV10 in VASP. The learned potential PET-MAD ranked its faces and endings, and with D3 chose the arrangement, and but for magnetic metals and some other magnets set the film's thinning and inner displacements and each slab's far face, which DFT holds as they are. r²SCAN+rVV10 in our DFT code (PAW, 480 eV, dipole correction) relaxed up to 6 Å on each side of the interface, and the same atoms of each slab alone, for up to three pairs of endings. The values are those of the pair with the highest work of separation less the cost of its two cuts, which is the potential's less what the bare slabs gain in DFT.", "check_against_measurements": {"summary": "The works were compared with published values for 30 pairs. The 6 pairs of solid elements, whose values rest on estimated surface energies, were 0.27 J/m² off (root mean square), but the 24 of a metal on a carbide, nitride or boride, mostly measured as liquid drops and then raised by 28% (the median by which the solid metals' calculated surface energies exceed their liquids' measured surface tensions), were 1.3 J/m² too high on average, and their differences hardly beat predicting none (1.15 against 1.26 J/m²). The work functions of 41 faces, nearly all of elements, were 0.31 eV off, and 0.11 eV too low on average. Works between other compounds, and the distance, are unchecked. About a fifth of the library was added after this comparison: most of its magnets, ordered alloys and semimetals, every crystal of over 24 atoms, and those with Pr, Nd or a noble gas.", "properties": {"work of separation": {"bar": "missed, with an error in a change of 1.18 J/m², against a bar of 0.45 and 1.44 for predicting no change", "least_change_taken_as_resolved": "1.45 J/m²"}, "contact potential": {"bar": "missed, with an error in a change of 0.41 eV, against a bar of 0.30 and 0.82 for predicting no change", "least_change_taken_as_resolved": "0.45 eV"}}}, "warnings": ["Nothing tests how far the two crystals would react in time, or whether this interface could be grown. Other faces, endings or oxygen contents can give very different values."], "caution": "Some of these results are doubtful; see the notes after them.", "substrate": {"formula": "HfRu", "space_group": "Pm-3m", "lattice_lengths_A": [3.219, 3.219, 3.219], "face": "(111)", "cells_in_the_ending": 1, "outer_planes_before_relaxing": "Ru, Hf at 0.9 Å, Ru at 1.9 Å, Hf at 2.8 Å", "on_the_relaxed_bare_face": "each element's outermost atom lies at a depth of 0.0 Å for Ru and 0.7 Å for Hf", "bare_work_function_eV": 4.19}, "film": {"formula": "ScSe", "space_group": "Fm-3m", "lattice_lengths_A": [5.454, 5.454, 5.454], "face": "(100)", "cells_in_the_ending": 1, "outer_planes_before_relaxing": "ScSe, ScSe at 2.7 Å", "on_the_relaxed_bare_face": "each element's outermost atom lies at a depth of 0.0 Å for Se and 0.4 Å for Sc", "note": "The lattice lengths are the unstrained crystal's, and the bare levels the strained film's.", "bare_work_function_eV": 3.03}, "fit": "6 cells of ScSe(100) on 5 of HfRu(111), with [01-1] along [1-21], in 89.8 Å² and 130 atoms; the film is strained by +2.2% and −1.6% in the plane and +0.1% along its normal", "values": {"work_of_separation_J_per_m2": 2.85, "shortest_distance_across_A": 2.44, "contact_potential_eV": -1.16}, "standard_errors": {}, "definitions": {"work_of_separation_J_per_m2": "The energy to part the interface into two relaxed slabs, with the film still strained.", "shortest_distance_across_A": "The shortest distance between an atom of the substrate and one of the film.", "contact_potential_eV": "The film's work function less the substrate's, on the bare faces that join."}, "search": ["the learned potential PET-MAD, with D3's dispersion, relaxed 32 placings of 2 pairs of endings, and has a work of separation of 2.99 J/m² for this one", "HfRu ends, before relaxing and in one cell of its face, in Ru, Hf at 0.9 Å, Ru at 1.9 Å, Hf at 2.8 Å", "ScSe ends, before relaxing and in one cell of its face, in ScSe, ScSe at 2.7 Å"], "other_endings": ["in the same DFT with HfRu ending in Hf, Ru at 0.9 Å, Hf at 1.9 Å, Ru at 2.8 Å, which ranks 1.21 J/m² behind: contact potential −0.24 eV and work of separation 1.65 J/m², with a bare work function of 3.27 eV for HfRu and Se–Hf nearest across (its joined cell's furthest atom, of Sc, moved 0.43 Å)"], "bonding": "shortest distance across 2.44 Å (Se–Ru, the film's atom first); contacts within 1.17 times their covalent radii and 0.7 Å of both atoms' shortest: Se–Ru 7.8 per nm² at 2.44–2.93 Å, Sc–Ru 20.1 per nm² at 2.60–3.15 Å, Se–Hf 3.3 per nm² at 2.89–3.30 Å, Sc–Hf 13.4 per nm² at 3.03–3.35 Å", "structure": {"cell_A": [[0.0, 7.886, 0.0], [-11.382, -3.943, 0.0], [0.0, 0.0, 38.4]], "symbols": "Hf Ru Hf Ru Hf Ru Hf Ru Hf Ru Hf Ru Hf Ru Hf Ru Hf Ru Hf Ru Hf Ru Hf Ru Hf Ru Hf Ru Hf Ru Hf Ru Hf Ru Hf Ru Hf Ru Hf Ru Hf Ru Hf Ru Hf Ru Hf Ru Hf Ru Hf Ru Hf Ru Hf Ru Hf Ru Hf Ru Hf Ru Hf Ru Hf Ru Hf Ru Hf Ru Sc Se Sc Se Sc Se Sc Se Sc Se Sc Se Sc Se Sc Se Sc Se Sc Se Sc Se Sc Se Sc Se Sc Se Sc Se Sc Se Sc Se Sc Se Sc Se Sc Se Sc Se Sc Se Sc Se Sc Se Sc Se Sc Se Sc Se Sc Se Sc Se Sc Se", "substrate_atoms": 70, "positions_from_the_learned_potential_A": [[-9.1, 2.63, 6.64], [-6.83, 1.31, 7.57], [-9.1, -0.0, 8.33], [-9.11, 2.63, 9.31], [-6.83, 1.31, 10.24], [-9.11, -0.0, 11.19], [-9.11, 2.63, 12.13], [-6.83, 1.31, 13.06], [-9.11, -0.0, 14.0], [-9.11, 2.63, 14.93], [-6.83, 1.32, 15.85], [-9.08, -0.01, 16.79], [-9.08, 2.65, 17.72], [-6.83, 1.35, 18.54], [-4.55, 2.63, 6.64], [-2.27, 1.31, 7.57], [-4.55, -0.0, 8.33], [-4.55, 2.63, 9.31], [-2.28, 1.31, 10.24], [-4.55, -0.0, 11.19], [-4.55, 2.63, 12.13], [-2.28, 1.31, 13.06], [-4.55, -0.01, 14.0], [-4.55, 2.63, 14.93], [-2.28, 1.31, 15.86], [-4.59, -0.01, 16.79], [-4.57, 2.65, 17.72], [-2.32, 1.29, 18.49], [-6.83, -1.32, 6.64], [-4.55, 5.26, 7.57], [-6.83, 3.94, 8.33], [-6.83, -1.32, 9.31], [-4.55, 5.26, 10.24], [-6.83, 3.94, 11.19], [-6.83, -1.31, 12.13], [-4.55, 5.26, 13.06], [-6.83, 3.95, 14.0], [-6.83, -1.32, 14.91], [-4.57, 5.25, 15.89], [-6.83, 3.94, 16.74], [-6.83, -1.33, 17.71], [-4.59, 5.19, 18.62], [-11.38, -1.32, 6.64], [-9.1, -2.63, 7.57], [-11.38, 3.94, 8.33], [-11.38, -1.32, 9.31], [-9.11, -2.63, 10.24], [-11.38, 3.94, 11.19], [0.0, 2.63, 12.13], [-9.11, -2.63, 13.06], [-11.38, -3.94, 14.0], [-11.38, -1.31, 14.95], [-9.09, -2.64, 15.89], [-0.02, -0.01, 16.8], [-11.32, -1.36, 17.75], [-9.07, -2.7, 18.62], [-2.27, 6.57, 6.64], [-11.38, 1.31, 7.57], [-2.28, 3.94, 8.33], [-2.28, 6.57, 9.31], [-11.38, 1.31, 10.24], [-2.28, 3.94, 11.19], [-2.28, 6.57, 12.13], [-11.38, 1.31, 13.06], [-2.28, 3.95, 14.0], [-2.28, 6.57, 14.95], [-11.38, 1.31, 15.86], [-2.26, 3.94, 16.8], [-2.34, 6.52, 17.75], [-11.34, 1.29, 18.49], [-8.73, -0.22, 31.41], [-10.63, 1.75, 31.76], [-10.63, 1.75, 28.98], [-8.73, -0.22, 28.84], [-8.73, -0.21, 26.19], [-10.62, 1.76, 26.19], [-10.64, 1.74, 23.52], [-8.73, -0.22, 23.48], [-8.95, -0.0, 19.69], [-10.62, 1.77, 20.86], [-8.73, 3.72, 31.41], [-10.63, -2.2, 31.76], [-10.63, -2.2, 28.98], [-8.73, 3.72, 28.84], [-8.73, 3.73, 26.19], [-10.62, -2.18, 26.19], [-10.62, -2.16, 23.5], [-8.72, 3.74, 23.48], [-8.6, 3.56, 20.75], [-10.49, -2.03, 20.76], [-1.14, 3.72, 31.41], [-3.04, 5.69, 31.76], [-3.04, 5.69, 28.98], [-1.14, 3.72, 28.84], [-1.14, 3.73, 26.19], [-3.04, 5.7, 26.19], [-3.04, 5.72, 23.5], [-1.16, 3.73, 23.44], [-1.82, 3.89, 19.7], [-3.18, 5.86, 20.76], [-1.14, -0.22, 31.41], [-3.04, 1.75, 31.76], [-3.04, 1.75, 28.98], [-1.14, -0.22, 28.84], [-1.14, -0.21, 26.19], [-3.04, 1.76, 26.19], [-3.03, 1.74, 23.52], [-1.13, -0.21, 23.44], [-0.45, -0.06, 19.69], [-3.06, 1.78, 20.85], [-4.94, 3.72, 31.41], [-6.83, -2.2, 31.76], [-6.83, -2.2, 28.98], [-4.94, 3.72, 28.84], [-4.93, 3.73, 26.19], [-6.83, -2.18, 26.19], [-6.83, -2.16, 23.43], [-4.94, 3.74, 23.47], [-5.08, 3.56, 20.74], [-6.84, -2.27, 20.44], [-4.94, -0.22, 31.41], [-6.83, 1.75, 31.76], [-6.83, 1.75, 28.98], [-4.94, -0.22, 28.84], [-4.93, -0.21, 26.19], [-6.83, 1.76, 26.19], [-6.83, 1.74, 23.55], [-4.94, -0.22, 23.48], [-4.72, -0.0, 19.69], [-6.84, 1.56, 20.96]], "relaxed_positions_A": [[-9.1, 2.63, 6.64], [-6.83, 1.31, 7.57], [-9.1, -0.0, 8.33], [-9.11, 2.63, 9.31], [-6.83, 1.31, 10.24], [-9.11, -0.0, 11.19], [-9.11, 2.63, 12.13], [-6.83, 1.31, 13.06], [-9.11, -0.01, 13.99], [-9.11, 2.62, 14.91], [-6.84, 1.3, 15.84], [-9.08, -0.01, 16.78], [-9.1, 2.64, 17.72], [-6.83, 1.34, 18.54], [-4.55, 2.63, 6.64], [-2.27, 1.31, 7.57], [-4.55, -0.0, 8.33], [-4.55, 2.63, 9.31], [-2.28, 1.31, 10.24], [-4.55, -0.0, 11.19], [-4.55, 2.63, 12.13], [-2.28, 1.31, 13.06], [-4.56, -0.01, 13.99], [-4.55, 2.63, 14.91], [-2.28, 1.31, 15.85], [-4.59, -0.02, 16.78], [-4.58, 2.64, 17.71], [-2.3, 1.27, 18.49], [-6.83, -1.32, 6.64], [-4.55, 5.26, 7.57], [-6.83, 3.94, 8.33], [-6.83, -1.32, 9.31], [-4.55, 5.26, 10.24], [-6.83, 3.94, 11.19], [-6.83, -1.31, 12.13], [-4.55, 5.26, 13.06], [-6.83, 3.94, 14.0], [-6.83, -1.32, 14.91], [-4.57, 5.26, 15.87], [-6.84, 3.93, 16.72], [-6.84, -1.34, 17.72], [-4.6, 5.15, 18.62], [-11.38, -1.32, 6.64], [-9.1, -2.63, 7.57], [-11.38, 3.94, 8.33], [-11.38, -1.32, 9.31], [-9.11, -2.63, 10.24], [-11.38, 3.94, 11.19], [0.0, 2.63, 12.13], [-9.11, -2.63, 13.06], [-11.38, -3.94, 14.0], [-11.38, -1.32, 14.92], [-9.1, -2.63, 15.87], [-0.02, -0.0, 16.77], [-11.33, -1.35, 17.73], [-9.07, -2.73, 18.61], [-2.27, 6.57, 6.64], [-11.38, 1.31, 7.57], [-2.28, 3.94, 8.33], [-2.28, 6.57, 9.31], [-11.38, 1.31, 10.24], [-2.28, 3.94, 11.19], [-2.28, 6.57, 12.13], [-11.38, 1.31, 13.06], [-2.28, 3.94, 14.0], [-2.28, 6.57, 14.92], [-11.38, 1.31, 15.85], [-2.28, 3.94, 16.77], [-2.34, 6.54, 17.74], [-11.37, 1.27, 18.49], [-8.73, -0.26, 31.47], [-10.62, 1.71, 31.82], [-10.62, 1.71, 29.04], [-8.73, -0.26, 28.9], [-8.72, -0.25, 26.25], [-10.62, 1.73, 26.25], [-10.62, 1.73, 23.55], [-8.73, -0.25, 23.54], [-8.98, 0.02, 19.68], [-10.66, 1.75, 20.9], [-8.73, 3.69, 31.47], [-10.62, -2.23, 31.82], [-10.62, -2.23, 29.04], [-8.73, 3.69, 28.9], [-8.72, 3.7, 26.25], [-10.62, -2.22, 26.25], [-10.6, -2.22, 23.51], [-8.71, 3.71, 23.53], [-8.6, 3.5, 20.82], [-10.39, -2.08, 20.81], [-1.14, 3.69, 31.47], [-3.03, 5.66, 31.82], [-3.03, 5.66, 29.04], [-1.14, 3.69, 28.9], [-1.14, 3.7, 26.25], [-3.03, 5.67, 26.25], [-3.06, 5.67, 23.51], [-1.14, 3.7, 23.51], [-1.92, 3.89, 19.64], [-3.26, 5.81, 20.81], [-1.14, -0.26, 31.47], [-3.03, 1.71, 31.82], [-3.03, 1.71, 29.04], [-1.14, -0.26, 28.9], [-1.14, -0.25, 26.25], [-3.03, 1.73, 26.25], [-3.03, 1.72, 23.55], [-1.13, -0.25, 23.51], [-0.37, -0.05, 19.65], [-2.99, 1.74, 20.91], [-4.93, 3.69, 31.47], [-6.83, -2.23, 31.82], [-6.83, -2.23, 29.04], [-4.93, 3.69, 28.9], [-4.93, 3.7, 26.25], [-6.83, -2.22, 26.25], [-6.83, -2.2, 23.4], [-4.95, 3.7, 23.53], [-5.04, 3.5, 20.83], [-6.81, -2.33, 20.43], [-4.93, -0.26, 31.47], [-6.83, 1.71, 31.82], [-6.83, 1.71, 29.04], [-4.93, -0.26, 28.9], [-4.93, -0.25, 26.25], [-6.83, 1.73, 26.25], [-6.83, 1.72, 23.56], [-4.93, -0.25, 23.55], [-4.68, 0.02, 19.69], [-6.83, 1.47, 20.98]], "largest_force_eV_per_A": 0.038}, "notes_on_the_results": {"warnings": ["The joined cell has rearranged, moving an atom of Sc in ScSe by 1.4 Å, and another search could end elsewhere."]}, "run_times": ["structure search with the learned potential PET-MAD and D3 (130 atoms): 259 s on 16 vCPUs (AMD EPYC).", "r²SCAN+rVV10 relaxation of a slab in our DFT code, 5 runs (60 to 130 atoms): 70 to 539 s each on 16 vCPUs (AMD EPYC).", "r²SCAN+rVV10 single point of a slab in our DFT code, 5 runs (60 to 130 atoms): 59 to 688 s each on 16 vCPUs (AMD EPYC)."]}